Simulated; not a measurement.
{"formula": "Al2TeS2", "space_group": "I4_1md", "property": "band gap", "method": {"name": "HSE06, without phonons or spin–orbit coupling, but for the values that name the coupling", "program": "dft", "known_error": "In our tests on 150 semiconductors to which it gave 1 to 4 eV, HSE06 missed the measured gap by 0.3 eV on average, and was up to about 1 eV too narrow in ionic ones."}, "notes": ["HSE06's band edges were sought on its k-mesh, at points where the ground state's bands lie at or near their edges, and where its own levels pointed to a narrower gap. So a place that symmetry doesn't fix is usually taken from those bands, and is only rough.", "The change that spin–orbit coupling makes to the gap is from HSE06 made self-consistent with it.", "In our tests on 16 gaps under 4 eV, HSE06 with the coupling was 0.2 eV narrower than measured on average, and it can be 1 eV narrower in an ionic crystal.", "Coordinates of k are in the reciprocal axes of the conventional cell."], "structure": {"cell": {"a": 7.061, "c": 10.098}, "sites": [["Al", "8b", 0, 0.2178, 0], ["Te", "4a", 0, 0, 0.5903], ["S", "8b", 0, 0.2592, 0.2234]], "relaxed_in": "r²SCAN+rVV10", "starting_structure": "a calculated one, made by putting other elements into a structure from the Materials Project or the Crystallography Open Database and relaxing it with the learned potential PET-OMat"}, "values": {"band_gap_eV": 3.52, "gap_type": "indirect", "valence_top_at": "near k = (0.36, 0.36, 0)", "conduction_bottom_at": "Γ", "least_direct_gap_eV": 3.63, "least_direct_gap_at": "Γ", "band_gap_with_spin_orbit_eV": 3.44, "gap_type_with_spin_orbit": "indirect, but nearly direct", "least_direct_gap_with_spin_orbit_eV": 3.47}, "ground_state": {"method": "r²SCAN+rVV10", "program": "dft", "energy_above_hull_meV_per_atom": 0, "band_gap_eV": 3.08, "band_gap_with_spin_orbit_eV": 3.02, "magnetic_order": "none"}, "run_times": {"this_property": ["HSE06 single point with band energies, 2 runs (10 atoms): 16 s (16 k-points, bands at 1 k-point) and 19 s (3×3×3 k-mesh, bands at 6 k-points) on 16 vCPUs (AMD EPYC).", "HSE06+SOC single point with band energies (10 atoms, 16 k-points, bands at 1 k-point): 78 s on 16 vCPUs (AMD EPYC).", "Together these used 30 vCPU-minutes."]}}